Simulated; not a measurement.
{"formula": "Sr2CuAg", "space_group": "P2_1/m", "property": "relaxed structure and formation energy", "method": {"name": "r²SCAN", "program": "dft", "known_error": "On alloys and other crystals with few anions or none in our tests, it missed measured formation enthalpies by 0.05 eV per atom and volumes by 1.5% on average. Its competing phases and elements may have used any of our builds. Put on one zero, their energies agreed within 0.13 meV per atom in nine of ten, but about one magnetic run in fifty ended in another state."}, "notes": ["A learned potential took the relaxation's first steps, and DFT finished it. No distortion of lower symmetry was looked for, except any that an order of spins or orbitals brings, so the crystal may be unstable against one.", "The hull is built from a list of measured and predicted phases of these elements, in the same method. Most of those were relaxed by a learned potential and then loosely by DFT, which in a few left the potential's cell as it was.", "In our tests the cohesive energies of 22 transition metals missed by 0.4 eV per atom on average, and a compound carries its elements' errors in proportion.", "The states at the Fermi level are averaged over about 0.1 eV.", "A label such as Sr1 counts that element's sites, in the structure's order.", "The formation energy is relative to fcc Sr (ferromagnetic in r²SCAN, unlike the real metal; the moments lower that metal by about 8 meV per Sr atom), fcc Cu and fcc Ag.", "Our list of phases has no other structure of this formula, so none was compared."], "structure": {"cell": {"a": 6.27, "b": 4.58, "c": 8.897, "beta": 110.35}, "sites": [["Sr", "2e", 0.2063, 0.25, 0.4276], ["Sr", "2e", 0.714, 0.25, 0.9323], ["Cu", "2e", 0.1628, 0.25, 0.7801], ["Ag", "2e", 0.6557, 0.25, 0.2805]], "relaxed_in": "r²SCAN", "before_relaxation": {"source": "a calculated one from the Alexandria database", "space_group": "P2_1/m", "cell": {"a": 6.332, "b": 4.572, "c": 8.994, "beta": 110.14}, "sites": [["Sr", "2e", 0.2055, 0.25, 0.4269], ["Sr", "2e", 0.7147, 0.25, 0.9329], ["Cu", "2e", 0.1575, 0.25, 0.7817], ["Ag", "2e", 0.6516, 0.25, 0.2816]]}}, "values": {"formation_energy_eV_per_atom": -0.148, "energy_above_hull_meV_per_atom": 35, "cohesive_energy_eV_per_atom": 2.74, "band_gap_eV": 0.0, "states_at_fermi_level_per_eV_per_atom": 0.58, "unenhanced_sommerfeld_coefficient_mJ_per_K2_per_mol_of_atoms": 1.38, "density_g_per_cm3": 4.81, "volume_Å3_per_atom": 29.95, "magnetic_order": "none", "dimensions_of_bonding": 3, "is_polar": false, "nearest_neighbours_Å": {"Cu–Ag": 2.69, "Sr–Ag": 3.24}, "neighbours": {"Sr1": "4 Ag (1 at 3.24, 2 at 3.34 and 1 at 3.50 Å), 3 Cu (1 at 3.24 and 2 at 3.32 Å) and 6 Sr (2 at 3.99, 2 at 4.11 and 2 at 4.14 Å)", "Sr2": "3 Ag (1 at 3.24 and 2 at 3.34 Å), 4 Cu (1 at 3.24, 2 at 3.32 and 1 at 3.52 Å) and 6 Sr (2 at 4.02, 2 at 4.07 and 2 at 4.11 Å)", "Cu": "2 Ag at 2.69 Å (116° apart) and 7 Sr (2 at 3.24, 4 at 3.32 and 1 at 3.52 Å)", "Ag": "2 Cu at 2.69 Å (116° apart) and 7 Sr (2 at 3.24, 4 at 3.34 and 1 at 3.50 Å)"}, "lowest_mixture_of_other_formulas": [{"formula": "SrAg", "space_group": "Pnma", "share_of_atoms": 0.5, "formation_energy_eV_per_atom": -0.289, "structure_is_from": "the Materials Project"}, {"formula": "SrCu", "space_group": "P6_3/mmc", "share_of_atoms": 0.5, "formation_energy_eV_per_atom": -0.076, "structure_is_from": "the Materials Project"}], "energy_above_that_mixture_meV_per_atom": 35}, "notes_on_the_results": {"notes": ["The relaxed crystal is itself among the listed phases, one from Alexandria.", "No lower state came from starting with parallel or opposed spins."]}, "run_times": {"relaxation_and_ground_state": ["The learned potential PET-MAD, first guess at the structure, which DFT may not use (8 atoms): 17 s on 4 vCPUs (Intel Xeon).", "r²SCAN single point, 9 runs (8 atoms): from 19 s (144 k-points, light settings) to 96 s (150 k-points, spin-polarised, light settings) on 4 vCPUs (Intel Xeon), summing to 7.2 min.", "r²SCAN single point, 3 runs: from 14 s (8 atoms, 378 k-points) to 27 s (16 atoms, 72 k-points, spin-polarised, light settings) on 16 vCPUs (Intel Xeon), summing to 67 s.", "r²SCAN relaxation (8 atoms, 160 k-points, 5 steps): 19 s on 16 vCPUs (Intel Xeon).", "r²SCAN single point with band energies (8 atoms, 200 k-points, bands at 272 k-points): 22 s on 16 vCPUs (Intel Xeon).", "Together these used 59 vCPU-minutes."]}}